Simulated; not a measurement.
{"material": "Si₀.₇₈₁₂₅Ge₀.₂₁₈₇₅/Si₀.₉₃₇₅Ge₀.₀₆₂₅ on Si₀.₇₅Ge₀.₂₅(001)", "family": "junctions of silicon, germanium and tin", "design": {"substrate": "Si0.75Ge0.25", "face": "001", "first": "Si0.78125Ge0.21875", "second": "Si0.9375Ge0.0625"}, "junction": "Si₀.₇₈₁₂₅Ge₀.₂₁₈₇₅/Si₀.₉₃₇₅Ge₀.₀₆₂₅ on Si₀.₇₅Ge₀.₂₅(001)", "substrate": "Si0.75Ge0.25", "face": "001", "method": "VASP. Each layer is strained to the substrate's lattice and relaxed in r²SCAN+rVV10. Its band edges are HSE06's, plus the shift that spin–orbit coupling gives the valence edge in r²SCAN. A superlattice of the two, relaxed in r²SCAN, lines them up. An alloy's conduction edge is the centre of its lowest unfolded valley. Its valence edge comes from the centre of its cell's three top levels, split again by the standard three-band formula, with its parents' calculated splitting under this strain and the cell's own strength of spin–orbit coupling.", "check_against_measurements": {"summary": "Against 19 measured junctions on (001), the barrier for holes missed by 0.10 eV on average, which passed narrowly. Most were measured by only one laboratory each, 17 have pure silicon as one side, and only three differ in tin, by up to 10%. The four barriers for electrons all join silicon to alloys with at most 35% germanium, so those in germanium-rich or tin alloys are unchecked, as are junctions of germanium with its tin alloys, the (110) face and the gaps.", "properties": {"barrier for holes": {"bar": "met", "least_change_taken_as_resolved": "0.2 eV"}, "barrier for electrons": {"bar": "missed, with only four measured junctions against the six needed, though those were 0.05 eV off on average", "least_change_taken_as_resolved": "0.2 eV"}}}, "limits": "The atoms are at rest and the interfaces abrupt. Each layer is taken as coherent and uniform, whether or not it could be grown so. This method's gaps are mostly too small, by up to about 0.3 eV in cubic III–V compounds, 0.5 in cubic II–VI ones and 0.9 in ZnO, so it can close a narrow gap that is really open. Against the centre of the top levels in cells of 256 atoms, in r²SCAN without spin–orbit coupling, an alloy's valence edge was mostly within 0.04 eV, but up to 0.12 too low in alloys of very unlike anions, whose highest, partly localised level lay up to 0.18 above it. The small cell also mixes the valleys, so the conduction edge can lie 0.3 eV above the cell's lowest level, and is then uncertain by about 0.1.", "definition": "A barrier is the step in energy that a carrier meets in passing from the first layer into the second, as the mean of the superlattice's two interfaces. For electrons it is the second layer's conduction edge less the first's, and for holes the first layer's valence edge less the second's.", "barriers_eV": {"HSE06": {"electrons": -0.134, "holes": 0.065}, "HSE06 with spin–orbit coupling": {"electrons": -0.134, "holes": 0.088}}, "alignment_as_calculated": "of type II, with electrons in the second layer and holes in the first, whose edges lie 0.89 eV apart, though its smaller barrier is near enough to zero for the method's error to change the type", "first_layer": {"material": "Si0.78125Ge0.21875", "cell": "one special quasirandom structure of 32 atoms", "unstrained_a_by_Vegards_law_A": 5.48, "mean_strain_in_plane_percent": 0.11, "strain_along_growth_axis_percent": -0.28, "mean_tensile_stress_in_plane_GPa": 0.4, "mean_bond_lengths_A": {"Ge–Ge": 2.433, "Si–Ge": 2.391, "Si–Si": 2.358}, "band_gap_eV": {"HSE06": 1.054, "HSE06 with spin–orbit coupling": 1.023}, "HSE06_valleys_above_conduction_edge_eV": {"Δ": [0.04, 0.05, 0.0], "X": [0.14, 0.15, 0.09], "L": [0.82, 0.82, 0.82, 0.83], "Γ": [2.09]}, "splitting_of_top_two_valence_bands_from_its_parents_under_this_strain_eV": 0.01, "small_cells_own_highest_level_above_the_valence_edge_eV": 0.001, "structure_before_relaxing": {"cell_A": [[7.758, 0.0, 0.0], [0.0, 7.758, 0.0], [0.0, 0.0, 10.949]], "symbols": ["Si", "Si", "Si", "Si", "Si", "Si", "Si", "Si", "Si", "Si", "Ge", "Si", "Si", "Si", "Ge", "Si", "Si", "Si", "Si", "Si", "Si", "Si", "Si", "Ge", "Ge", "Si", "Si", "Si", "Ge", "Ge", "Ge", "Si"], "positions_A": [[0.0, 0.0, 0.684], [1.94, 0.0, 2.053], [1.94, 1.94, 3.421], [0.0, 1.94, 4.79], [0.0, 0.0, 6.159], [1.94, 0.0, 7.527], [1.94, 1.94, 8.896], [0.0, 1.94, 10.264], [0.0, 3.879, 0.684], [1.94, 3.879, 2.053], [1.94, 5.819, 3.421], [0.0, 5.819, 4.79], [0.0, 3.879, 6.159], [1.94, 3.879, 7.527], [1.94, 5.819, 8.896], [0.0, 5.819, 10.264], [3.879, 0.0, 0.684], [5.819, 0.0, 2.053], [5.819, 1.94, 3.421], [3.879, 1.94, 4.79], [3.879, 0.0, 6.159], [5.819, 0.0, 7.527], [5.819, 1.94, 8.896], [3.879, 1.94, 10.264], [3.879, 3.879, 0.684], [5.819, 3.879, 2.053], [5.819, 5.819, 3.421], [3.879, 5.819, 4.79], [3.879, 3.879, 6.159], [5.819, 3.879, 7.527], [5.819, 5.819, 8.896], [3.879, 5.819, 10.264]]}, "structure_after_relaxing": {"cell_A": [[7.758, 0.0, 0.0], [0.0, 7.758, 0.0], [0.0, 0.0, 10.929]], "symbols": ["Si", "Si", "Si", "Si", "Si", "Si", "Si", "Si", "Si", "Si", "Ge", "Si", "Si", "Si", "Ge", "Si", "Si", "Si", "Si", "Si", "Si", "Si", "Si", "Ge", "Ge", "Si", "Si", "Si", "Ge", "Ge", "Ge", "Si"], "positions_A": [[0.001, 0.009, 0.693], [1.932, 0.023, 2.035], [1.933, 1.929, 3.409], [0.003, 1.932, 4.771], [-0.003, 0.007, 6.137], [1.932, 0.02, 7.483], [1.907, 1.932, 8.857], [-0.0, 1.931, 10.25], [-0.004, 3.869, 0.689], [1.913, 3.855, 2.059], [1.93, 5.829, 3.416], [-0.02, 5.827, 4.801], [0.021, 3.874, 6.118], [1.912, 3.859, 7.508], [1.932, 5.826, 8.881], [0.004, 5.826, 10.297], [3.878, -0.013, 0.712], [5.826, -0.0, 2.055], [5.826, 1.932, 3.415], [3.877, 1.913, 4.746], [3.882, 0.012, 6.141], [5.827, 0.025, 7.489], [5.85, 1.909, 8.879], [3.878, 1.909, 10.222], [3.883, 3.892, 0.709], [5.846, 3.878, 2.08], [5.83, 5.825, 3.422], [3.9, 5.846, 4.777], [3.858, 3.87, 6.122], [5.848, 3.856, 7.516], [5.825, 5.854, 8.905], [3.874, 5.845, 10.273]]}}, "second_layer": {"material": "Si0.9375Ge0.0625", "cell": "one special quasirandom structure of 32 atoms", "unstrained_a_by_Vegards_law_A": 5.445, "mean_strain_in_plane_percent": 0.75, "strain_along_growth_axis_percent": -0.63, "mean_tensile_stress_in_plane_GPa": 1.4, "mean_bond_lengths_A": {"Si–Ge": 2.394, "Si–Si": 2.361}, "band_gap_eV": {"HSE06": 0.985, "HSE06 with spin–orbit coupling": 0.978}, "HSE06_valleys_above_conduction_edge_eV": {"Δ": [0.13, 0.13, 0.0], "X": [0.26, 0.26, 0.12], "L": [1.04, 1.04, 1.04, 1.04], "Γ": [2.2]}, "splitting_of_top_two_valence_bands_from_its_parents_under_this_strain_eV": 0.081, "small_cells_own_highest_level_above_the_valence_edge_eV": 0.003, "structure_before_relaxing": {"cell_A": [[7.758, 0.0, 0.0], [0.0, 7.758, 0.0], [0.0, 0.0, 10.813]], "symbols": ["Si", "Si", "Si", "Si", "Si", "Si", "Si", "Si", "Si", "Si", "Si", "Si", "Si", "Si", "Si", "Si", "Si", "Si", "Si", "Si", "Si", "Ge", "Si", "Si", "Si", "Si", "Si", "Si", "Si", "Si", "Si", "Ge"], "positions_A": [[0.0, 0.0, 0.676], [1.94, 0.0, 2.028], [1.94, 1.94, 3.379], [0.0, 1.94, 4.731], [0.0, 0.0, 6.083], [1.94, 0.0, 7.434], [1.94, 1.94, 8.786], [0.0, 1.94, 10.138], [0.0, 3.879, 0.676], [1.94, 3.879, 2.028], [1.94, 5.819, 3.379], [0.0, 5.819, 4.731], [0.0, 3.879, 6.083], [1.94, 3.879, 7.434], [1.94, 5.819, 8.786], [0.0, 5.819, 10.138], [3.879, 0.0, 0.676], [5.819, 0.0, 2.028], [5.819, 1.94, 3.379], [3.879, 1.94, 4.731], [3.879, 0.0, 6.083], [5.819, 0.0, 7.434], [5.819, 1.94, 8.786], [3.879, 1.94, 10.138], [3.879, 3.879, 0.676], [5.819, 3.879, 2.028], [5.819, 5.819, 3.379], [3.879, 5.819, 4.731], [3.879, 3.879, 6.083], [5.819, 3.879, 7.434], [5.819, 5.819, 8.786], [3.879, 5.819, 10.138]]}, "structure_after_relaxing": {"cell_A": [[7.758, 0.0, 0.0], [0.0, 7.758, 0.0], [0.0, 0.0, 10.821]], "symbols": ["Si", "Si", "Si", "Si", "Si", "Si", "Si", "Si", "Si", "Si", "Si", "Si", "Si", "Si", "Si", "Si", "Si", "Si", "Si", "Si", "Si", "Ge", "Si", "Si", "Si", "Si", "Si", "Si", "Si", "Si", "Si", "Ge"], "positions_A": [[-0.0, 0.001, 0.675], [1.936, 0.004, 2.033], [1.936, 1.943, 3.382], [0.004, 1.943, 4.73], [0.024, 0.003, 6.062], [1.936, 0.003, 7.434], [1.939, 1.94, 8.792], [0.003, 1.943, 10.15], [0.003, 3.878, 0.681], [1.936, 3.875, 2.034], [1.94, 5.815, 3.376], [0.004, 5.815, 4.729], [0.001, 3.876, 6.082], [1.936, 3.876, 7.435], [1.916, 5.818, 8.772], [0.004, 5.815, 10.149], [3.879, 0.024, 0.695], [5.822, 0.004, 2.034], [5.822, 1.939, 3.387], [3.875, 1.943, 4.73], [3.855, -0.0, 6.068], [5.822, 0.003, 7.435], [5.819, 1.963, 8.813], [3.876, 1.943, 10.15], [3.876, 3.855, 0.701], [5.822, 3.875, 2.035], [5.818, 5.819, 3.382], [3.875, 5.815, 4.73], [3.879, 3.879, 6.088], [5.823, 3.876, 7.436], [5.843, 5.795, 8.792], [3.876, 5.815, 10.15]]}}, "superlattice_before_relaxing": {"cell_A": [[7.758, 0.0, 0.0], [0.0, 7.758, 0.0], [0.0, 0.0, 32.626]], "symbols": ["Si", "Si", "Si", "Si", "Si", "Si", "Si", "Si", "Si", "Si", "Ge", "Si", "Si", "Si", "Ge", "Si", "Si", "Si", "Si", "Si", "Si", "Si", "Si", "Ge", "Ge", "Si", "Si", "Si", "Ge", "Ge", "Ge", "Si", "Si", "Si", "Si", "Si", "Si", "Si", "Ge", "Si", "Si", "Si", "Si", "Si", "Ge", "Si", "Si", "Si", "Si", "Si", "Si", "Si", "Si", "Si", "Si", "Si", "Si", "Si", "Si", "Si", "Si", "Si", "Si", "Si", "Si", "Si", "Si", "Si", "Si", "Ge", "Si", "Si", "Si", "Si", "Si", "Si", "Si", "Si", "Si", "Ge", "Si", "Si", "Si", "Si", "Si", "Si", "Si", "Si", "Si", "Si", "Si", "Si", "Si", "Si", "Si", "Si"], "positions_A": [[0.001, 0.009, 0.693], [1.932, 0.023, 2.035], [1.933, 1.929, 3.409], [0.003, 1.932, 4.771], [7.756, 0.007, 6.137], [1.932, 0.02, 7.483], [1.907, 1.932, 8.857], [7.758, 1.931, 10.25], [7.755, 3.869, 0.689], [1.913, 3.855, 2.059], [1.93, 5.829, 3.416], [7.739, 5.827, 4.801], [0.021, 3.874, 6.118], [1.912, 3.859, 7.508], [1.932, 5.826, 8.881], [0.004, 5.826, 10.297], [3.878, 7.745, 0.712], [5.826, 7.758, 2.055], [5.826, 1.932, 3.415], [3.877, 1.913, 4.746], [3.882, 0.012, 6.141], [5.827, 0.025, 7.489], [5.85, 1.909, 8.879], [3.878, 1.909, 10.222], [3.883, 3.892, 0.709], [5.846, 3.878, 2.08], [5.83, 5.825, 3.422], [3.9, 5.846, 4.777], [3.858, 3.87, 6.122], [5.848, 3.856, 7.516], [5.825, 5.854, 8.905], [3.874, 5.845, 10.273], [0.001, 0.009, 11.623], [1.932, 0.023, 12.964], [1.933, 1.929, 14.339], [0.003, 1.932, 15.7], [7.755, 3.869, 11.619], [1.913, 3.855, 12.989], [1.93, 5.829, 14.345], [7.739, 5.827, 15.731], [3.878, 7.745, 11.642], [5.826, 7.758, 12.984], [5.826, 1.932, 14.344], [3.877, 1.913, 15.675], [3.883, 3.892, 11.638], [5.846, 3.878, 13.009], [5.83, 5.825, 14.351], [3.9, 5.846, 15.706], [7.758, 0.001, 17.069], [1.936, 0.004, 18.427], [1.936, 1.943, 19.776], [0.004, 1.943, 21.124], [0.024, 0.003, 22.456], [1.936, 0.003, 23.828], [1.939, 1.94, 25.186], [0.003, 1.943, 26.544], [0.003, 3.878, 17.075], [1.936, 3.875, 18.428], [1.94, 5.815, 19.77], [0.004, 5.815, 21.123], [0.001, 3.876, 22.476], [1.936, 3.876, 23.829], [1.916, 5.818, 25.166], [0.004, 5.815, 26.543], [3.879, 0.024, 17.089], [5.822, 0.004, 18.428], [5.822, 1.939, 19.781], [3.875, 1.943, 21.124], [3.855, 7.758, 22.462], [5.822, 0.003, 23.829], [5.819, 1.963, 25.207], [3.876, 1.943, 26.544], [3.876, 3.855, 17.095], [5.822, 3.875, 18.429], [5.818, 5.819, 19.776], [3.875, 5.815, 21.124], [3.879, 3.879, 22.482], [5.823, 3.876, 23.83], [5.843, 5.795, 25.186], [3.876, 5.815, 26.544], [7.758, 0.001, 27.89], [1.936, 0.004, 29.248], [1.936, 1.943, 30.597], [0.004, 1.943, 31.945], [0.003, 3.878, 27.896], [1.936, 3.875, 29.249], [1.94, 5.815, 30.591], [0.004, 5.815, 31.944], [3.879, 0.024, 27.911], [5.822, 0.004, 29.249], [5.822, 1.939, 30.603], [3.875, 1.943, 31.945], [3.876, 3.855, 27.916], [5.822, 3.875, 29.25], [5.818, 5.819, 30.597], [3.875, 5.815, 31.945]]}, "superlattice_after_relaxing": {"cell_A": [[7.758, 0.0, 0.0], [0.0, 7.758, 0.0], [0.0, 0.0, 32.626]], "symbols": ["Si", "Si", "Si", "Si", "Si", "Si", "Si", "Si", "Si", "Si", "Ge", "Si", "Si", "Si", "Ge", "Si", "Si", "Si", "Si", "Si", "Si", "Si", "Si", "Ge", "Ge", "Si", "Si", "Si", "Ge", "Ge", "Ge", "Si", "Si", "Si", "Si", "Si", "Si", "Si", "Ge", "Si", "Si", "Si", "Si", "Si", "Ge", "Si", "Si", "Si", "Si", "Si", "Si", "Si", "Si", "Si", "Si", "Si", "Si", "Si", "Si", "Si", "Si", "Si", "Si", "Si", "Si", "Si", "Si", "Si", "Si", "Ge", "Si", "Si", "Si", "Si", "Si", "Si", "Si", "Si", "Si", "Ge", "Si", "Si", "Si", "Si", "Si", "Si", "Si", "Si", "Si", "Si", "Si", "Si", "Si", "Si", "Si", "Si"], "positions_A": [[-0.006, 0.001, 0.681], [1.936, 0.021, 2.012], [1.933, 1.926, 3.396], [0.004, 1.932, 4.763], [7.756, 0.007, 6.133], [1.931, 0.021, 7.482], [1.906, 1.932, 8.859], [7.759, 1.929, 10.256], [7.754, 3.878, 0.693], [1.916, 3.858, 2.052], [1.933, 5.833, 3.408], [7.739, 5.827, 4.794], [0.022, 3.873, 6.113], [1.911, 3.859, 7.508], [1.931, 5.827, 8.883], [0.006, 5.828, 10.306], [3.886, 7.761, 0.685], [5.824, 7.756, 2.044], [5.826, 1.931, 3.406], [3.876, 1.911, 4.738], [3.882, 0.013, 6.14], [5.828, 0.026, 7.488], [5.851, 1.907, 8.883], [3.878, 1.908, 10.227], [3.885, 3.877, 0.69], [5.843, 3.881, 2.076], [5.827, 5.827, 3.418], [3.9, 5.848, 4.775], [3.857, 3.869, 6.119], [5.849, 3.855, 7.516], [5.827, 5.855, 8.909], [3.873, 5.847, 10.279], [0.003, 0.011, 11.638], [1.934, 0.024, 12.987], [1.935, 1.936, 14.363], [-0.003, 1.933, 15.716], [7.755, 3.867, 11.625], [1.911, 3.853, 12.998], [1.931, 5.82, 14.363], [7.732, 5.824, 15.741], [3.876, 7.745, 11.653], [5.824, 7.759, 12.997], [5.823, 1.935, 14.358], [3.881, 1.938, 15.706], [3.882, 3.891, 11.646], [5.848, 3.876, 13.017], [5.827, 5.822, 14.359], [3.905, 5.82, 15.722], [7.753, 0.004, 17.078], [1.943, -0.0, 18.413], [1.941, 1.946, 19.758], [0.006, 1.943, 21.111], [0.025, 0.004, 22.448], [1.935, 0.004, 23.825], [1.939, 1.941, 25.186], [0.004, 1.945, 26.546], [-0.007, 3.874, 17.067], [1.943, 3.879, 18.401], [1.942, 5.812, 19.758], [0.005, 5.815, 21.113], [0.001, 3.875, 22.469], [1.935, 3.876, 23.826], [1.916, 5.818, 25.165], [0.005, 5.813, 26.544], [3.884, 0.003, 17.063], [5.815, 0.005, 18.425], [5.817, 1.94, 19.777], [3.873, 1.944, 21.12], [3.854, 7.758, 22.457], [5.823, 0.004, 23.825], [5.819, 1.964, 25.207], [3.875, 1.944, 26.548], [3.886, 3.875, 17.061], [5.816, 3.873, 18.42], [5.817, 5.818, 19.768], [3.874, 5.814, 21.117], [3.878, 3.88, 22.478], [5.823, 3.875, 23.826], [5.843, 5.794, 25.186], [3.874, 5.815, 26.547], [7.759, 0.0, 27.889], [1.932, 0.005, 29.253], [1.931, 1.935, 30.616], [-0.007, 1.941, 31.966], [0.006, 3.879, 27.903], [1.935, 3.875, 29.268], [1.936, 5.824, 30.607], [-0.002, 5.817, 31.962], [3.879, 0.024, 27.916], [5.826, 0.003, 29.249], [5.827, 1.937, 30.602], [3.886, 1.917, 31.939], [3.873, 3.855, 27.925], [5.823, 3.877, 29.255], [5.823, 5.822, 30.601], [3.881, 5.842, 31.944]]}, "run_times": ["r²SCAN+rVV10 relaxation of a strained layer in VASP, 2 runs (32 atoms): 861 to 871 s each on 16 vCPUs (AMD EPYC, Intel Xeon).", "r²SCAN and HSE06 levels of a strained layer in VASP, 2 runs (32 atoms): 557 to 1,171 s each on 16 vCPUs (AMD EPYC).", "r²SCAN levels of a strained layer, without and with spin–orbit coupling, in VASP, 2 runs (32 atoms): 427 to 585 s each on 16 vCPUs (AMD EPYC).", "r²SCAN relaxation of the superlattice in VASP (96 atoms): 2,890 s on 60 vCPUs (AMD EPYC)."]}